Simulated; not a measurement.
{"step": "Ni(Cp)* → Ni* + (Cp)*", "covered_by": "I*, 2 in the cell, or 2.1 a nm²", "abbreviations": {"Cp": "cyclopentadienyl, C5H5"}, "face": "NiAl(110)", "about": "Part of a network of reactions for the thermal atomic layer deposition of NiAl on itself. The slab was cut from the crystal at rev-vdW-DF2's lattice (a = 2.881 Å), and is 6.2 Å thick, with its lowest 50% of atoms held and Al and Ni outermost. In rev-vdW-DF2 it had the lowest surface energy of 8 endings of 5 low-index faces that aren't polar, each in its smallest cell, at chemical potentials midway between those of the film's equilibria with its two neighbouring solids. In rev-vdW-DF2's tests of this slab with Cl, CO and an adatom, a finer k-mesh than the energies' moved an energy of adsorption by up to 0.02 eV (1.2%), a wider cell (where the site was the same) by 0.01 eV (1.1%), and more held layers by 0.04 eV (2.9%), where the percentages are of those energies' mean size.", "method": "Plane-wave PAW DFT in our DFT code. rev-vdW-DF2 made the structures and vibrations, from starts that learned potentials proposed, and r²SCAN+rVV10, optB88-vdW and RPBE are single points on those structures. optB88-vdW is close kin to rev-vdW-DF2, so their agreement shows little. RPBE has no dispersion, so it binds large fragments too weakly, to the slab and to each other. A star marks what is adsorbed. Energies are electronic, with no zero-point energy unless they say so. PET-MAD ran with D3 dispersion. The slab is Al32Ni32, with its lowest 32 atoms held, in a cell of 0.94 nm² by 22.5 Å, with a dipole correction. Its k-mesh is 2×2 shifted for structures and 3×3 for energies, which are extrapolated from a Gaussian smearing of 0.2 eV. Each energy had a search for lower electronic states. rev-vdW-DF2's also tested for a magnet, and the other methods have spin only where it found one. In a bond or a structure the slab's atoms are marked (s) and the layer's (l), and z is from the slab's highest atom under the layer alone. Atoms count as bonded within 1.22 times the sum of their covalent radii plus 0.1 Å, and hollows of different stacking aren't told apart. Wavenumbers are with the slab held still, so by the reduced mass the stretch of a bond to one of its atoms is too low, by up to about half where that atom is much the lighter. The layer is held still too, so the stretch of a heavy atom's bond to one of its light atoms can be several times too low. The layer's copies are spectators, and whatever the equation names is added to them. Every structure has that same count, which stay whole on the slab but are arranged anew, and its energy is taken against the layer alone, as its own search arranged it, which needn't be the lowest way. What is added can squeeze the spectators into the rest of a small cell, which can cost more than on a wide face at this coverage. Only a metal atom that is added, bare or in a complex, may bond to spectators, and not if one of its ligands is their like. Any other bond to one counts as another species, and so as another step. Whether such a layer would form, or last at a process's temperature, isn't tested here. Each reactant and product is at its lowest found, in a cell of its own with the whole layer.", "the_layer_alone_in_rev-vdW-DF2": {"copies_by_their_bonds": {"I to 2 Al and 2 Ni": 2}}, "search": "The learned potential PET-MAD began 32 scans, tried tops in 80 further arrangements of the spectators, and refined the lowest. DFT tried 1 of its lowest paths, and a lower one may exist. Moves between sites, of the spectators too, are taken to be faster than the step.", "known_errors": ["Against 15 barriers of small molecules on Ru, Rh, Ir and NiAl, derived from measurements (three are those of functionals that match molecular beams, one of them RPBE), the mean absolute error was 0.41 eV (46% of the mean size) in rev-vdW-DF2, 0.50 (55%) in r²SCAN+rVV10, 0.35 (39%) in optB88-vdW and 0.16 (18%) in RPBE. On average rev-vdW-DF2 put the 7 from the gas 0.56 eV (77%) too low, the 5 splittings on the surface 0.29 eV (31%) too low and the 3 recombinations 0.28 eV (22%) too high. In rev-vdW-DF2, 29 differences between them of over 0.2 eV (0.87 on average) were 58% off, and 86% had the right sign. So rev-vdW-DF2 missed our pass mark (0.2 eV and 25%, with differences under 50% off and 85% right in sign). RPBE met it. Trends between faces are barely tested. No measured case had a halogen, a precursor or a large ligand, or was on Mo or a silicide.", "In all 26 whole reactions that were checked against tabulated enthalpies (of metal halides, carbonyls and RuO₄), all four methods put the way from the gaseous precursor to the film too far uphill, by a mean 1.6 to 1.9 eV a molecule (47% to 57% of the mean size). Their spread doesn't show this error, and how it's shared among the steps is unknown.", "That check is of clean faces. Among spectators only two values were checked, water's binding among O on Ru and CO's barrier to burning among O on Rh (with 0.44 of a layer, against the measured 0.5), and the mean absolute error was 0.18 eV (20% of the mean size) in rev-vdW-DF2, 0.33 (37%) in r²SCAN+rVV10, 0.18 (21%) in optB88-vdW and 0.27 (30%) in RPBE. These are too few for a pass.", "A lower arrangement may exist. A fragment that is no step's reactant has seldom had such a start.", "Of 161 random states and tops on covered faces, a search twice as long from another seed found one lower by over 0.1 eV for 29 (18%), by 1.12 eV at most, and only a higher one for 25. It found one for 1 of the 2 that had none.", "In 14 random cases with no spin in the narrower cells, VASP's r²SCAN+rVV10 gave the saddles' heights over their two ends within 0.008 eV of this program's on average (1.0% of their mean size), and 0.04 eV at worst."], "outcome": "On the lowest proposed path DFT couldn't converge this step's saddle, so the barrier is only an estimate, which may be too high or too low. The top is no stationary point: DFT relaxed it with its reacting coordinates held where PET-MAD's path was highest, and with springs on any other bond within the adsorbate that was about to part. ", "top_above_the_reactants_eV": {"clean": {"rev-vdW-DF2": 1.74, "r²SCAN+rVV10": 1.93, "optB88-vdW": 1.74, "RPBE": 2.07}}, "top_above_the_products_eV": {"clean": {"rev-vdW-DF2": 0.35, "r²SCAN+rVV10": 0.45, "optB88-vdW": 0.27, "RPBE": 0.27}}, "reaction_energy_eV": {"covered": {"rev-vdW-DF2": 1.01, "r²SCAN+rVV10": 1.09, "optB88-vdW": 1.1, "RPBE": 1.43, "range": "0.42 eV, 36% of their mean size (0.09 eV without RPBE)", "signs": "agree"}, "clean": {"rev-vdW-DF2": 1.39, "r²SCAN+rVV10": 1.48, "optB88-vdW": 1.47, "RPBE": 1.8}}, "in_rev-vdW-DF2": {"apart": {"Ni(Cp)*": "Ni to 2 Al and 2 Ni", "Ni*": "Ni to 2 Al and 2 Ni; Ni to a spectator's I (×2)", "(Cp)*": "C to 1 Al and 1 Ni (×2); C to 1 Ni (×2); C to 1 Al"}, "at_the_top": {"bonds_to_the_slab_Å": {"Ni1–Al(s)": [2.29, 2.34], "Ni1–Ni(s)": [2.35], "C8–Ni(s)": [2.34], "C10–Al(s)": [2.34]}, "own_bonds_Å": {"C2–C4": 1.41, "C4–C6": 1.42, "C6–C8": 1.42, "C2–C10": 1.43, "C8–C10": 1.45}, "bader_charge_e": -1.17, "bader_charges_e": {"Ni1": -0.62, "C2": -0.11, "C4": -0.14, "C6": -0.09, "C8": -0.11, "C10": -0.34}, "work_function_eV": {"the_layer_alone": 4.53, "with_it": 4.44}, "wavenumbers_cm-1": "52i 87 92 105 129 160 171 185 216 564 569 680 744 766 790 808 844 908 955 977 1001 1041 1087 1206 1306 1325 1382 1392 2853 3058 3113 3114 3137", "to_the_nearest_spectators_Å": ["Ni1–I(l) 2.48", "H5–I(l) 3.10"], "structure_Å": "Ni1 0.00 0.00 1.58; C2 -1.62 4.22 2.50; H3 -2.44 4.93 2.59; C4 -1.70 2.83 2.68; H5 -2.60 2.27 2.94; C6 -0.39 2.29 2.59; H7 -0.07 1.31 2.99; C8 0.51 3.34 2.26; H9 1.58 3.30 2.42; C10 -0.26 4.57 2.22; H11 0.18 5.54 2.44; Al(s) 1.34 0.73 -0.12; Al(s) -0.41 -1.66 -0.01; Ni(s) -1.27 0.76 -0.24; Ni(s) 0.53 3.07 -0.06; Al(s) -0.35 5.42 0.05; I(l) 1.79 -1.31 2.69; I(l) -5.58 2.01 2.10"}}, "run_times": ["a search for a fragment's layers with the learned potential PET-MAD (74 atoms): 964 s on 16 vCPUs (AMD EPYC).", "anneals by molecular dynamics, and relaxations with a learned potential, and not DFT (66 atoms): 77 s on one shared H100.", "relaxations with a learned potential, and not DFT (66 atoms): 1 s on one shared H100.", "rev-vdW-DF2 relaxation of a slab in our DFT code, 4 runs (66 atoms): 34 to 47 s each on 16 vCPUs (AMD EPYC).", "rev-vdW-DF2 single point on a slab in our DFT code, with a search for lower electronic states, 3 runs (66 to 77 atoms): 47 to 310 s each on 16 vCPUs (AMD EPYC, Intel Xeon).", "a search for a fragment's poses with the learned potential PET-MAD (75 atoms): 153 s on 16 vCPUs (AMD EPYC).", "a search for a step's saddles with the learned potential PET-MAD, 2 runs (75 to 77 atoms): 1,129 to 1,446 s each on 16 vCPUs (AMD EPYC, Intel Xeon).", "a search for a fragment's poses among spectators with the learned potential PET-MAD (77 atoms): 278 s on 16 vCPUs (Intel Xeon).", "rev-vdW-DF2 search for a saddle and its ends in our DFT code, with the learned potential PET-MAD choosing the steps (77 atoms): 1,170 s on 16 vCPUs (Intel Xeon).", "r²SCAN+rVV10 single point on a slab in our DFT code, with a search for lower electronic states, 2 runs (66 to 77 atoms): 113 s each on 16 vCPUs (AMD EPYC).", "optB88-vdW single point on a slab in our DFT code, with a search for lower electronic states, 2 runs (66 to 77 atoms): 38 to 88 s each on 16 vCPUs (AMD EPYC, Intel Xeon).", "RPBE single point on a slab in our DFT code, with a search for lower electronic states, 2 runs (66 to 77 atoms): 31 s each on 16 vCPUs (AMD EPYC).", "rev-vdW-DF2 force constants of an adsorbate by finite differences in our DFT code, 2 runs (77 atoms): 372 to 431 s each on 16 vCPUs (AMD EPYC, Intel Xeon)."]}